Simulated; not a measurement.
{"formula": "Rb5CdF8", "space_group": "I-4", "property": "band gap", "method": {"name": "HSE06, without phonons or spin–orbit coupling", "program": "dft", "known_error": "In our tests HSE06 and r²SCAN disagreed on which magnets are half-metals, as on Co₂MnSi and Co₂FeSi, and we have no test of one spin's gap against measurement."}, "notes": ["HSE06 exaggerates a metal's splitting of the spins, and can make a half-metal of one that really has no such gap, or no moments.", "The calculation keeps the crystal's symmetry, so it could miss a gap that needs orbitals or charges to order, or atoms to pair.", "The remaining notes are on the crystal's structure and ground state.", "r²SCAN can give a metal moments that are too large, or that the real one lacks, and can choose the wrong order."], "caution": "The crystal's structure or ground state is in some doubt; see the notes after the results.", "structure": {"cell": {"a": 7.919, "c": 8.124}, "sites": [["Rb", "2a", 0, 0, 0], ["Rb", "8g", 0.1163, 0.2403, 0.6346], ["Cd", "2c", 0, 0.5, 0.25], ["F", "8g", 0.0775, 0.2234, 0.2956], ["F", "8g", 0.0599, 0.3503, 0.9831]], "relaxed_in": "r²SCAN", "starting_structure": "a calculated one from the Alexandria database"}, "values": {"band_gap_eV": 0.0, "gap_of_one_spin_eV": 7.14, "sizes_of_the_largest_moments_within_atomic_spheres_μB": {"F": 0.25}}, "ground_state": {"method": "r²SCAN", "program": "dft", "energy_above_hull_meV_per_atom": 69, "band_gap_eV": 0.0, "magnetic_order": "ferromagnetic", "kind_of_order_is_decided_in_this_method": false}, "notes_on_the_results": {"notes": ["It is a half-metal in HSE06: the majority spin has a gap of 7.14 eV, with the Fermi level about 0.8 eV above the gap's lower edge.", "In r²SCAN it is a half-metal too.", "The remaining notes are on the crystal's structure and ground state.", "The magnetic order is undecided, since the lowest states are too close to rank with confidence.", "The ground state's Fermi level lies less than 0.1 eV below a gap of about 5.7 eV, with 1 hole between them for every 14 atoms. The crystal's carriers and moments are those of holes in its anions' p bands. A functional without exact exchange spreads such holes too far, and so can a hybrid on the same symmetric structure. A real crystal would probably trap them, on single anions or in bonds between two, and not be a magnetic metal."]}, "run_times": {"this_property": ["HSE06 single point with band energies (14 atoms, 4×4×4 k-mesh, bands at 2 k-points, spin-polarised): 83 s on 16 vCPUs (Intel Xeon)."]}}